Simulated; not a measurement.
{"formula": "Cs2FeTe3", "space_group": "Cmcm", "property": "magnetic ground state among collinear orders", "method": {"name": "r²SCAN+rVV10", "program": "dft", "known_error": "On metals of V to Ni other than oxides and halides in our tests, it told rightly whether a magnet has a net moment or is an antiferromagnet in 82 of 96, made strong magnets' net moments 14% too large on average, and gave moments to 13 of 22 that have no magnetic order. Its competing phases and elements may have used any of our builds. Put on one zero, their energies agreed within 0.13 meV per atom in nine of ten, but about one magnetic run in fifty ended in another state."}, "notes": ["The moments are spins alone, and a site's is that within a sphere whose radius is about 0.4 of its atom's shortest bond.", "A label such as Te1 counts that element's sites, in the structure's order.", "The values with spin–orbit coupling rest on a further run, with no atom moved and the spins started along c. All the others leave it out.", "Plain r²SCAN's moments in the antiferromagnetic metals that we tested were about right where the measured ones are large, but 1 to 2 μB too high where those are about 2 μB or less. Plain r²SCAN also gives moments, small or large, to many metals that have no magnetic order."], "caution": "Some of these results are doubtful; see the notes after them.", "structure": {"cell": {"a": 13.945, "b": 10.389, "c": 6.617}, "sites": [["Cs", "8g", 0.1471, 0.1657, 0.25], ["Fe", "4c", 0, 0.5976, 0.25], ["Te", "4c", 0, 0.8413, 0.25], ["Te", "8e", 0.3651, 0, 0]], "relaxed_in": "r²SCAN+rVV10", "starting_structure": "a calculated one from the Alexandria database"}, "values": {"magnetic_order": "antiferromagnetic", "kind_of_order_is_decided_in_this_method": true, "net_moment_μB_per_formula_unit": 0.0, "site_moments_μB": {"Fe": [3.45, -3.45], "Te1": [0.12, -0.12]}, "with_spin_orbit": {"sizes_of_spin_moments_μB": {"Fe": 3.44}}, "without_it_on_the_same_k_points": {"sizes_of_spin_moments_μB": {"Fe": 3.44}}, "list_of_orders": [{"order": "the ground state's order (spins opposed in all of the Fe–Fe pairs at 3.82 Å and none at 8.44 Å)", "energy_meV_per_magnetic_atom": -77}, {"order": "spins opposed in all of the Fe–Fe pairs at 3.82 Å and all at 8.44 Å", "energy_meV_per_magnetic_atom": -35}, {"order": "spins opposed in half of the Fe–Fe pairs at 3.82 Å and half at 8.44 Å", "energy_meV_per_magnetic_atom": -29}, {"order": "spins opposed in all of the Fe–Fe pairs at 3.82 Å and half at 8.44 Å", "energy_meV_per_magnetic_atom": -11.8}, {"order": "parallel spins", "energy_meV_per_magnetic_atom": 0}]}, "ground_state": {"method": "r²SCAN+rVV10", "program": "dft", "energy_above_hull_meV_per_atom": 64}, "notes_on_the_results": {"notes": ["By their coarse meshes of k-points, the list's energies can be several meV off.", "Spins are opposed in all of the Fe–Fe pairs at 3.88 Å. The spins form alternating (101) layers, 3.0 Å apart.", "This is the lowest state found from eight collinear starts. The list's distances and energies, per Fe, are from rougher runs with fewer k-points, on the structure relaxed from parallel spins. With the two compared states relaxed and with the full k-points, this state lies 92 meV per Fe below parallel spins. The list leaves out further states, from −11.6 up."]}}